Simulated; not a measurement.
{"material": "amorphous Al₂Ca₂O₅ on 4H-SiC", "family": "amorphous insulators on GaN and silicon carbide", "design": {"channel": "4H-SiC", "host": "Ca", "guest": "Al", "share": 0.5, "nitrogen": 0}, "what": "one cell of amorphous Al₂Ca₂O₅", "formula": "Al26Ca26O65", "method": "Quenched from the melt with the learned potential PET-MAD, which also gave the vibrations, and relaxed with its cell in r²SCAN (our DFT code). The gap with vibrations is from one snapshot, so its difference from the gap at rest is noisy. A gap is at Γ. It passes over one filled level for every 20 anions, and up to as many empty ones that are spread over fewer than ten atoms. Our DFT code is version 0.2.0, and VASP is version 6.6.1, in our patched build r10. PET-MAD gives forces in two ways, as the gradient of its energy and by a quicker direct prediction, which needn't agree with it. This cell was quenched with the gradient, and the glasses in the method's own check against measurements with the direct forces. The optical permittivity is from r²SCAN in VASP.", "check_against_measurements": {"summary": "Barriers for holes were compared with 18 photoemission values from three groups, mostly of simple oxides on GaN. A change of insulator within one group's values was 0.63 eV off, against 1.03 eV for predicting no change, but among the metal oxides alone it was hardly better than predicting no change. Barriers for electrons failed the same check (1.6 eV off, no better than no change), and oxynitrides, the interface's own dipole and the other properties are unchecked.", "properties": {"barrier for holes": {"bar": "missed, with an error in a change of 0.63 eV, where 0.5 was allowed and predicting no change gives 1.03", "least_change_taken_as_resolved": "0.65 eV"}}, "failed": {"barrier for electrons": "an error in a change of 1.63 eV, against a bar of 0.50 and 1.60 for predicting no change"}}, "known_limit": "Against 12 measured cases on GaN and SiC, ten of this method's conduction edges were within about 0.8 eV, as often high as low. MgO's was about 3 eV too low, and that of an oxide of Al and Ti 1.5 eV too high. So a change in the barrier for electrons between insulators was no better than predicting none.", "caveats": ["By our own rule, a cell is partly crystallised if its cations' strongest Bragg peak is over half a perfect crystal's. Glassy ones have 0.15 to 0.4 of it, and some lie between.", "The hybrid's gaps of these glasses can miss those of real films by about 2 eV either way. Silica's is 9.9 eV against a measured 8.9 (Afanas'ev and Stesmans, 2000), and MgO's barriers on GaN are 2.3 eV for holes and 0.1 for electrons, against a measured 1.2 and 2.8 (Supardan and colleagues, 2019)."], "quench_ps": 13.8, "partly_crystallised": false, "density_g_cm3": 2.931, "optical_permittivity_zz": 2.887, "gap_ev": {"r2scan": 3.865, "hse06": 4.886, "dielectric_dependent_pbe0": 6.507, "dielectric_dependent_pbe0_with_vibrations": 6.544}, "cations": {"Al": {"anions_around": 4.077, "median_bond_angstrom": 1.771}, "Ca": {"anions_around": 6.0, "median_bond_angstrom": 2.398}}, "largest_force_left_ev_angstrom": 0.039, "structure_from_learned_potential": {"lattice_angstrom": [[11.666, 0.0, 0.0], [0.0, 11.666, 0.0], [0.0, 0.0, 11.666]], "sites_fractional": [["O", 0.9667, 0.0593, 0.5378], ["O", 0.3277, 0.7426, 0.8376], ["O", 0.93, 0.2969, 0.212], ["O", 0.5132, 0.0908, 0.0618], ["O", 0.7689, 0.1656, 0.6239], ["O", 0.4632, 0.2775, 0.5803], ["O", 0.8907, 0.3889, 0.7963], ["Ca", 0.4698, 0.9344, 0.4152], ["Ca", 0.6223, 0.9497, 0.9983], ["Ca", 0.0197, 0.7318, 0.3088], ["O", 0.2934, 0.3995, 0.0393], ["O", 0.0457, 0.881, 0.4265], ["O", 0.7163, 0.0486, 0.8587], ["O", 0.7227, 0.5917, 0.4951], ["Al", 0.3363, 0.3863, 0.5869], ["O", 0.1055, 0.4267, 0.1701], ["Ca", 0.3889, 0.6566, 0.6643], ["Al", 0.6048, 0.6708, 0.8843], ["Ca", 0.0825, 0.3864, 0.727], ["Ca", 0.8382, 0.5179, 0.658], ["O", 0.2543, 0.5133, 0.6578], ["Ca", 0.0944, 0.4008, 0.4273], ["Ca", 0.2874, 0.9642, 0.8058], ["Al", 0.4882, 0.5864, 0.1735], ["Ca", 0.7452, 0.2473, 0.8105], ["Ca", 0.2914, 0.1605, 0.3368], ["Al", 0.0487, 0.1973, 0.2431], ["O", 0.2869, 0.3546, 0.4483], ["O", 0.5057, 0.5672, 0.8235], ["Al", 0.9816, 0.616, 0.9494], ["Al", 0.7987, 0.2794, 0.1329], ["Al", 0.9556, 0.4504, 0.1698], ["Ca", 0.138, 0.7429, 0.8137], ["O", 0.1629, 0.737, 0.6249], ["Ca", 0.1593, 0.1519, 0.5656], ["Ca", 0.7773, 0.6998, 0.149], ["Al", 0.1446, 0.5974, 0.5775], ["O", 0.2274, 0.729, 0.255], ["O", 0.6129, 0.628, 0.2482], ["O", 0.9364, 0.6551, 0.8082], ["Ca", 0.8387, 0.0305, 0.1632], ["O", 0.022, 0.5153, 0.5899], ["Al", 0.9339, 0.3616, 0.9339], ["O", 0.9869, 0.0661, 0.2664], ["O", 0.3388, 0.0686, 0.4967], ["Al", 0.5725, 0.3843, 0.5654], ["O", 0.3985, 0.6384, 0.0599], ["O", 0.2774, 0.1457, 0.9084], ["O", 0.7051, 0.1806, 0.1905], ["Ca", 0.324, 0.0642, 0.0839], ["Al", 0.3449, 0.2201, 0.7933], ["Al", 0.2347, 0.8635, 0.187], ["Al", 0.9564, 0.0002, 0.3986], ["O", 0.3218, 0.87, 0.0576], ["O", 0.2976, 0.9724, 0.2697], ["O", 0.924, 0.5544, 0.2687], ["O", 0.6409, 0.8191, 0.4434], ["Ca", 0.4581, 0.2952, 0.0348], ["O", 0.257, 0.2848, 0.6865], ["O", 0.9315, 0.4895, 0.0197], ["Al", 0.1637, 0.3324, 0.0638], ["Al", 0.2948, 0.6569, 0.3683], ["O", 0.4272, 0.3421, 0.8358], ["O", 0.8685, 0.8958, 0.7698], ["O", 0.5273, 0.4459, 0.1336], ["O", 0.5338, 0.7949, 0.9364], ["Al", 0.7096, 0.8925, 0.3185], ["Al", 0.8625, 0.015, 0.8585], ["Ca", 0.2259, 0.8872, 0.4971], ["O", 0.6343, 0.3559, 0.4309], ["O", 0.6306, 0.3728, 0.9353], ["O", 0.9398, 0.1232, 0.784], ["O", 0.3743, 0.7458, 0.4648], ["Ca", 0.2216, 0.5744, 0.1254], ["O", 0.7605, 0.4224, 0.1484], ["Al", 0.4455, 0.1254, 0.5893], ["O", 0.8238, 0.7684, 0.3369], ["Ca", 0.7467, 0.4908, 0.3351], ["O", 0.8532, 0.7568, 0.598], ["O", 0.7206, 0.8826, 0.1619], ["Ca", 0.5442, 0.6441, 0.4295], ["O", 0.9464, 0.7386, 0.0302], ["O", 0.0797, 0.32, 0.9359], ["O", 0.4631, 0.4935, 0.5554], ["Ca", 0.0816, 0.1182, 0.9263], ["O", 0.1527, 0.1928, 0.1277], ["Ca", 0.6917, 0.9878, 0.6697], ["O", 0.6961, 0.7119, 0.775], ["O", 0.592, 0.0099, 0.2986], ["Al", 0.6543, 0.4666, 0.0514], ["O", 0.4502, 0.2153, 0.2387], ["Al", 0.9185, 0.165, 0.6343], ["O", 0.1166, 0.9093, 0.9072], ["O", 0.6451, 0.3974, 0.697], ["O", 0.0896, 0.8751, 0.1521], ["O", 0.6726, 0.6062, 0.0028], ["O", 0.1336, 0.5968, 0.9427], ["O", 0.1161, 0.2213, 0.3711], ["Al", 0.5634, 0.1205, 0.2009], ["Al", 0.3911, 0.7649, 0.975], ["Ca", 0.4509, 0.3806, 0.3388], ["Al", 0.0219, 0.8722, 0.02], ["O", 0.1772, 0.9796, 0.6591], ["Al", 0.5539, 0.4237, 0.8143], ["O", 0.1744, 0.5928, 0.4291], ["O", 0.012, 0.2746, 0.5981], ["Ca", 0.009, 0.8904, 0.6245], ["O", 0.5661, 0.0502, 0.5443], ["O", 0.9238, 0.9903, 0.9949], ["Ca", 0.3156, 0.515, 0.8867], ["Ca", 0.6948, 0.1527, 0.4383], ["Al", 0.8351, 0.7523, 0.7498], ["O", 0.8058, 0.9973, 0.3741], ["O", 0.3918, 0.5672, 0.2932], ["Al", 0.7707, 0.7334, 0.4751], ["O", 0.418, 0.1011, 0.7347], ["O", 0.8487, 0.2525, 0.9949]]}, "structure_after_r2scan": {"lattice_angstrom": [[11.892, 0.093, -0.158], [0.093, 11.636, 0.382], [-0.158, 0.382, 11.413]], "sites_fractional": [["O", 0.9623, 0.0571, 0.5331], ["O", 0.3221, 0.7435, 0.8355], ["O", 0.9318, 0.3021, 0.2217], ["O", 0.518, 0.1057, 0.0561], ["O", 0.7692, 0.1613, 0.6216], ["O", 0.46, 0.2698, 0.5762], ["O", 0.8905, 0.3884, 0.7953], ["Ca", 0.4699, 0.9317, 0.4169], ["Ca", 0.6083, 0.9569, 0.9893], ["Ca", 0.0205, 0.7348, 0.3005], ["O", 0.2923, 0.3993, 0.043], ["O", 0.0407, 0.88, 0.4216], ["O", 0.7251, 0.0488, 0.8634], ["O", 0.7297, 0.5867, 0.4969], ["Al", 0.3353, 0.3824, 0.5826], ["O", 0.1094, 0.4248, 0.177], ["Ca", 0.3798, 0.6599, 0.6594], ["Al", 0.5986, 0.6824, 0.8749], ["Ca", 0.081, 0.3686, 0.7274], ["Ca", 0.8556, 0.5287, 0.6537], ["O", 0.2606, 0.5059, 0.6607], ["Ca", 0.0929, 0.3982, 0.4217], ["Ca", 0.2791, 0.9636, 0.8136], ["Al", 0.4914, 0.5896, 0.1765], ["Ca", 0.7494, 0.2491, 0.8092], ["Ca", 0.2885, 0.1635, 0.3346], ["Al", 0.0472, 0.1956, 0.2464], ["O", 0.2851, 0.3557, 0.4399], ["O", 0.5079, 0.5741, 0.8145], ["Al", 0.9868, 0.6188, 0.9579], ["Al", 0.7994, 0.2879, 0.1431], ["Al", 0.9621, 0.4526, 0.1775], ["Ca", 0.1377, 0.7472, 0.8075], ["O", 0.1682, 0.7278, 0.6187], ["Ca", 0.1554, 0.1431, 0.5681], ["Ca", 0.7715, 0.7067, 0.1462], ["Al", 0.151, 0.5897, 0.5758], ["O", 0.2351, 0.7277, 0.2495], ["O", 0.6153, 0.631, 0.2478], ["O", 0.9313, 0.6603, 0.8158], ["Ca", 0.8296, 0.0408, 0.1442], ["O", 0.0301, 0.512, 0.5915], ["Al", 0.933, 0.363, 0.939], ["O", 0.9759, 0.0696, 0.2558], ["O", 0.3368, 0.0625, 0.5008], ["Al", 0.5681, 0.3748, 0.567], ["O", 0.3975, 0.6397, 0.06], ["O", 0.2698, 0.1443, 0.9093], ["O", 0.7026, 0.1908, 0.1995], ["Ca", 0.3359, 0.0718, 0.0888], ["Al", 0.3456, 0.2178, 0.796], ["Al", 0.2419, 0.866, 0.1825], ["Al", 0.949, 0.0001, 0.3929], ["O", 0.3267, 0.8791, 0.0499], ["O", 0.3032, 0.9684, 0.2708], ["O", 0.9323, 0.5471, 0.2815], ["O", 0.6425, 0.8136, 0.438], ["Ca", 0.4613, 0.3058, 0.0384], ["O", 0.2559, 0.2772, 0.6806], ["O", 0.9344, 0.4881, 0.0227], ["Al", 0.1643, 0.3353, 0.0684], ["Al", 0.3017, 0.6532, 0.37], ["O", 0.424, 0.3437, 0.8338], ["O", 0.8688, 0.9004, 0.7611], ["O", 0.5293, 0.451, 0.1379], ["O", 0.5248, 0.8017, 0.9268], ["Al", 0.7069, 0.8956, 0.3125], ["Al", 0.8686, 0.0127, 0.8546], ["Ca", 0.2233, 0.885, 0.489], ["O", 0.6304, 0.3549, 0.4321], ["O", 0.6267, 0.379, 0.9414], ["O", 0.9455, 0.1257, 0.7848], ["O", 0.3782, 0.7422, 0.4652], ["Ca", 0.229, 0.5705, 0.1331], ["O", 0.7603, 0.4305, 0.1516], ["Al", 0.4422, 0.1176, 0.5934], ["O", 0.8241, 0.769, 0.3308], ["Ca", 0.7506, 0.4863, 0.3408], ["O", 0.8539, 0.7481, 0.5983], ["O", 0.7132, 0.8918, 0.1526], ["Ca", 0.5492, 0.6382, 0.4334], ["O", 0.9559, 0.7332, 0.0476], ["O", 0.0768, 0.3208, 0.9411], ["O", 0.4605, 0.4868, 0.5541], ["Ca", 0.0805, 0.116, 0.9435], ["O", 0.1558, 0.1935, 0.1374], ["Ca", 0.6887, 0.9816, 0.6803], ["O", 0.6878, 0.7455, 0.7716], ["O", 0.59, 0.0086, 0.2975], ["Al", 0.6514, 0.474, 0.0524], ["O", 0.4491, 0.213, 0.2372], ["Al", 0.9166, 0.1617, 0.6279], ["O", 0.1121, 0.9039, 0.9043], ["O", 0.6375, 0.3866, 0.7013], ["O", 0.0986, 0.8839, 0.1526], ["O", 0.6706, 0.6147, 0.9973], ["O", 0.135, 0.6005, 0.9486], ["O", 0.1159, 0.21, 0.3773], ["Al", 0.5662, 0.1268, 0.1994], ["Al", 0.3889, 0.7685, 0.9719], ["Ca", 0.4509, 0.3757, 0.339], ["Al", 0.0262, 0.868, 0.0229], ["O", 0.1734, 0.9628, 0.6559], ["Al", 0.5495, 0.4261, 0.8123], ["O", 0.1813, 0.5885, 0.426], ["O", 0.0081, 0.2722, 0.5891], ["Ca", 0.0072, 0.8815, 0.6173], ["O", 0.5614, 0.0444, 0.5493], ["O", 0.9284, 0.985, 0.9955], ["Ca", 0.3127, 0.5212, 0.8849], ["Ca", 0.6904, 0.1481, 0.4369], ["Al", 0.8301, 0.7579, 0.75], ["O", 0.8016, 0.9958, 0.3701], ["O", 0.3994, 0.5676, 0.2976], ["Al", 0.7719, 0.73, 0.471], ["O", 0.4159, 0.0957, 0.744], ["O", 0.8509, 0.2523, 0.0072]]}, "run_times": ["r²SCAN and HSE06 on the channel's crystal in our DFT code (8 atoms): 8 s on 16 vCPUs (Intel Xeon).", "melt and quench of the insulator on the channel with PET-MAD, 10 runs (288 atoms): 717 to 1,830 s each on 16 vCPUs (AMD EPYC, Intel Xeon).", "r²SCAN relaxation of the stack in our DFT code, 10 runs (384 atoms): 203 to 526 s each on 16 vCPUs (AMD EPYC, Intel Xeon).", "melt, quench and vibrations of the glass with PET-MAD, on its energy's gradient, 6 runs (117 atoms): 3,481 to 6,362 s each on 4 vCPUs (AMD EPYC).", "r²SCAN relaxation of the glass in our DFT code, 6 runs (117 atoms): 161 to 256 s each on 16 vCPUs (AMD EPYC, Intel Xeon).", "levels of the glass in our DFT code, once with HSE06 and twice with dielectric-dependent PBE0, 6 runs (117 atoms): 196 to 390 s each on 16 vCPUs (AMD EPYC, Intel Xeon)."]}